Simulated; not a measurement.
{"series": "Capture at the levels of F_N in wurtzite GaN", "what_changes": "the charge", "about": "These values are gathered from the members' own records, and the series may have further members that aren't given here. A pair of members is compared in the methods that have both. The methods disagree on it if two put it in opposite orders, each by more than any stated margin, and it's otherwise too close to tell if one is within that margin. Signs are counted likewise. A percentage is null where the mean size is within the margin. Agreement between methods doesn't show that they're right.", "quantities": [{"quantity": "the level above the valence band, in eV", "methods_and_checks": ["DFT, in supercells of 120 to 224 sites, with the screened hybrid HSE06, r²SCAN with 1/ε∞ of exact exchange (DD-r²SCAN), the middle-range hybrid HISS and plain r²SCAN. Each has its own band edges and its own curves, along the line between the two charges' minima. A small v is a vacancy. HSE06's levels passed their lab check, missing 55 measured ones, mostly in Si, Ge and GaN, by 0.13 eV on average (10% of the gap), while HISS's and r²SCAN's failed it. HSE06's differences within a host missed by 0.14 eV, nearly their own mean size, its only three in oxides were about 0.4 eV too shallow, and no gate oxide or silicon nitride was checked."], "members": [{"member": "(+2/+1)", "note": "+1 is never the stable charge. Its own record has further notes.", "HSE06": 2.9, "DD-r²SCAN": 3.11, "HISS": 3.39, "r²SCAN": 2.29}, {"member": "(+1/0)", "note": "+1 is never the stable charge.", "HSE06": 2.48, "DD-r²SCAN": 2.75, "HISS": 2.97, "r²SCAN": 1.91}], "agreement": {"margin": 0.03, "all methods": {"on_each_member's_sign": {"disagree": 0}, "on_each_pair's_order": {"disagree": 0}}, "DD-r²SCAN against HSE06": {"on_each_member's_sign": {"disagree": 0}, "on_each_pair's_order": {"disagree": 0}, "mean_difference": 0.24, "mean_absolute_difference_as_percent_of_the_mean_size": 8.9, "mean_absolute_difference_in_changes_between_members_as_percent_of_their_mean_size": 14.3}, "HISS against HSE06": {"on_each_member's_sign": {"disagree": 0}, "on_each_pair's_order": {"disagree": 0}, "mean_difference": 0.49, "mean_absolute_difference_as_percent_of_the_mean_size": 18.2, "mean_absolute_difference_in_changes_between_members_as_percent_of_their_mean_size": 0.0}, "r²SCAN against HSE06": {"on_each_member's_sign": {"disagree": 0}, "on_each_pair's_order": {"disagree": 0}, "mean_difference": -0.59, "mean_absolute_difference_as_percent_of_the_mean_size": 21.9, "mean_absolute_difference_in_changes_between_members_as_percent_of_their_mean_size": 9.5}}}, {"quantity": "the mean of the two charges' relaxation energies, in eV", "methods_and_checks": ["DFT, in supercells of 120 to 224 sites, with the screened hybrid HSE06, r²SCAN with 1/ε∞ of exact exchange (DD-r²SCAN), the middle-range hybrid HISS and plain r²SCAN. Each has its own band edges and its own curves, along the line between the two charges' minima. A small v is a vacancy. These missed their lab check: 20 in HSE06, mostly in GaN, were too large by 0.17 eV on average (53% of their mean), as an offset and not a factor, though changes within a host were good to 28%."], "members": [{"member": "(+2/+1)", "note": "+1 is never the stable charge. Its own record has further notes. HSE06's, DD-r²SCAN's, HISS's and r²SCAN's rest on an extended curve."}, {"member": "(+1/0)", "note": "+1 is never the stable charge.", "HSE06": 1.09, "DD-r²SCAN": 1.14, "HISS": 1.25}]}, {"quantity": "the classical barrier to capturing an electron, in eV, where the level is in the gap and the curves give one under 2.5", "methods_and_checks": ["DFT, in supercells of 120 to 224 sites, with the screened hybrid HSE06, r²SCAN with 1/ε∞ of exact exchange (DD-r²SCAN), the middle-range hybrid HISS and plain r²SCAN. Each has its own band edges and its own curves, along the line between the two charges' minima. A small v is a vacancy. These missed their lab check: half of 16 in HSE06 were 0.12 to 2.3 eV where the measured activation energy is under 0.09, so a high one doesn't show that the real capture is slow."], "members": [{"member": "(+2/+1)", "note": "+1 is never the stable charge. Its own record has further notes. HSE06's, DD-r²SCAN's, HISS's and r²SCAN's rest on an extended curve.", "HSE06": 0.09, "DD-r²SCAN": 0.06, "HISS": 0.06}, {"member": "(+1/0)", "note": "+1 is never the stable charge.", "HSE06": 0.02, "DD-r²SCAN": 0.0, "HISS": 0.0, "r²SCAN": 0.08}]}, {"quantity": "the classical barrier to capturing a hole, in eV, where the level is in the gap and the curves give one under 2.5", "methods_and_checks": ["DFT, in supercells of 120 to 224 sites, with the screened hybrid HSE06, r²SCAN with 1/ε∞ of exact exchange (DD-r²SCAN), the middle-range hybrid HISS and plain r²SCAN. Each has its own band edges and its own curves, along the line between the two charges' minima. A small v is a vacancy. These missed their lab check: half of 16 in HSE06 were 0.12 to 2.3 eV where the measured activation energy is under 0.09, so a high one doesn't show that the real capture is slow."], "members": [{"member": "(+2/+1)", "note": "+1 is never the stable charge. Its own record has further notes."}, {"member": "(+1/0)", "note": "+1 is never the stable charge."}]}]}